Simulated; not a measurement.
{"fragment": "SiBr2Cl2", "formula": "SiBr2Cl2", "face": "hexagonal MoSi₂(10-11)", "about": "Part of a network of reactions for the thermal atomic layer deposition of MoSi2 on itself. The slab was cut from the crystal at rev-vdW-DF2's lattice (a = 4.612, c = 6.600 Å), and is 6.8 Å thick, with its lowest 45% of atoms held and Si outermost. In rev-vdW-DF2 it had the lowest surface energy, by only 0.7%, of 24 endings of 6 low-index faces that aren't polar, each in its smallest cell, at chemical potentials midway between those of the film's equilibria with its two neighbouring solids. In rev-vdW-DF2's tests of this slab with Cl, CO and an adatom, a finer k-mesh than the energies' moved an energy of adsorption by up to 0.02 eV (1.5%), a wider cell (where the site was the same) by 0.02 eV (1.3%), and more held layers by 0.03 eV (2.0%), where the percentages are of those energies' mean size. The solid MoSi2 of a cycle's reactions is the usual form, against which this one's static energy is +0.028 eV an atom in rev-vdW-DF2. The film is taken to be this form of the crystal, though it may grow in another, or be amorphous.", "method": "Plane-wave PAW DFT. rev-vdW-DF2 made the structures and vibrations, from starts that learned potentials proposed, and r²SCAN+rVV10, optB88-vdW and RPBE are single points on those structures. optB88-vdW is close kin to rev-vdW-DF2, so their agreement shows little, and RPBE has no dispersion, so it binds large fragments too weakly. A star marks what is adsorbed. Each fragment is alone in its cell on a clean face, where a film that grows is crowded and rough. Energies are electronic, with no zero-point energy unless they say so. The slab is Mo18Si42, with its lowest 27 atoms held, in a cell of 1.07 nm² by 25 Å, with a dipole correction. Its k-mesh is 2×2 shifted for structures and 3×3 for energies, which are extrapolated from a Gaussian smearing of 0.2 eV. Each energy had a search for lower electronic states. rev-vdW-DF2's also tested for a magnet, and the other methods have spin only where it found one. Free molecules and solids were relaxed in rev-vdW-DF2 too, in cells and meshes of their own, and each method has one cutoff for them and the slab. Atoms count as bonded within 1.22 times the sum of their covalent radii plus 0.1 Å, and hollows of different stacking aren't told apart. Wavenumbers are with the slab held still, so by the reduced mass the stretch of a bond to one of its atoms is too low, by up to about half where that atom is much the lighter.", "search": "The learned potential PET-MAD relaxed 112 starts, which were made by bringing the free molecule down onto the face, so a form that lies behind a barrier isn't among them. It then tried 96 changes to the lowest. Another learned potential relaxed 144 more starts. DFT relaxed 4 of the proposed structures.", "known_errors": ["Against 9 binding energies of H, O and small molecules on Ru, Rh and Ir, derived from measurements, the mean absolute error was 0.33 eV (29% of the mean size) in rev-vdW-DF2, 0.49 (43%) in r²SCAN+rVV10, 0.33 (29%) in optB88-vdW and 0.29 (25%) in RPBE. In rev-vdW-DF2, all of them were too strong. RPBE's error is mostly that of NH₃ and two alkanes, which it binds too weakly or not at all. In rev-vdW-DF2, 7 differences between them of over 0.2 eV (0.61 on average) were 25% off, and 100% had the right sign. So rev-vdW-DF2 missed our pass mark (0.2 eV and 25%, with differences under 50% off and 85% right in sign). Trends between faces are barely tested. No measured case had a halogen, a precursor or a large ligand, or was on Mo or a compound.", "A random 75 early fragments were searched again, about three times as hard and from another seed. In rev-vdW-DF2 that found a state over 0.1 eV lower (3% of a mean formation energy) in 6 of them, by at most 0.8 eV. The larger ones among them had had about 50 to 65 starts on PET-MAD, where later ones have 112."], "adsorption_energy_eV": {"reaction": "SiBr2Cl2(g) → SiBr2Cl2*", "rev-vdW-DF2": -0.5, "r²SCAN+rVV10": -0.51, "optB88-vdW": -0.62, "RPBE": 0.26, "range": "0.88 eV, 186% of their mean size (0.12 eV without RPBE)", "signs": "differ, but only by RPBE's"}, "formation_energy_eV": {"reaction": "2 HCl(g) + SiH4(g) + 2 HBr(g) → SiBr2Cl2* + 4 H2(g)", "rev-vdW-DF2": -3.56, "r²SCAN+rVV10": -3.73, "optB88-vdW": -3.78, "RPBE": -2.43, "range": "1.35 eV, 40% of their mean size (0.22 eV without RPBE)", "signs": "agree"}, "desorption": {"about": "Whole, by detailed balance with an ideal gas, assuming that every collision sticks with no barrier, on 15 sites a nm². It may react sooner. The adsorbate's atoms vibrate harmonically on a rigid slab, with imaginary modes and those under 50 cm⁻¹ raised to that, which understates the entropy of what is loosely bound.", "°C": [200, 300, 400], "rev-vdW-DF2_zero_point_change_on_adsorbing_eV": 0.02, "free_energy_of_adsorption_at_10_Pa_eV": {"rev-vdW-DF2": [0.8, 1.06, 1.31], "r²SCAN+rVV10": [0.79, 1.05, 1.3], "optB88-vdW": [0.68, 0.94, 1.19]}, "log10_rate_constant_per_s": {"rev-vdW-DF2": [12.3, 13.0, 13.5], "r²SCAN+rVV10": [12.1, 12.9, 13.4], "optB88-vdW": [11.0, 11.9, 12.6], "range": [1.3, 1.1, 0.9]}, "unbound_at_this_structure_or_too_weakly_bound_for_a_rate_in": ["RPBE"]}, "in_rev-vdW-DF2": {"bonded": "no bond to the slab", "bonds_to_the_slab_Å": "none, and the nearest contact is 3.51 Å", "own_bonds_Å": {"Cl1–Si2": 2.04, "Si2–Cl3": 2.04, "Si2–Br4": 2.21, "Si2–Br5": 2.22}, "bader_charge_e": -0.03, "bader_charges_e": {"Cl1": -0.71, "Si2": 2.68, "Cl3": -0.72, "Br4": -0.64, "Br5": -0.63}, "work_function_eV": {"clean": 5.07, "with_it": 4.93}, "largest_move_of_a_slab_atom_Å": 0.01, "wavenumbers_cm-1": "12 12 18 26 29 31 100 111 161 167 168 303 461 539 582", "poses_and_their_eV_above_it_on_the_structures_mesh": [["no bond to the slab", 0.0], ["no bond to the slab", 0.02]], "structure_Å": "Cl1 0.00 0.00 5.69; Si2 -0.22 0.21 3.67; Cl3 -1.72 1.53 3.29; Br4 -0.71 -1.75 2.78; Br5 1.67 0.97 2.81"}, "run_times": ["a search for a fragment's poses with the learned potential PET-MAD (65 atoms): 525 s on 16 vCPUs (Intel Xeon).", "relaxations with a learned potential, and not DFT (65 atoms): 16 s on one shared H100.", "rev-vdW-DF2 relaxation of a slab, 5 runs (60 to 65 atoms): 35 to 288 s each on 16 vCPUs (AMD EPYC, Intel Xeon).", "rev-vdW-DF2 single point on a slab, with a search for lower electronic states, 3 runs (60 to 65 atoms): 21 to 159 s each on 16 vCPUs (AMD EPYC, Intel Xeon).", "r²SCAN+rVV10 single point on a slab, with a search for lower electronic states, 2 runs (60 to 65 atoms): 94 to 151 s each on 16 vCPUs (AMD EPYC, Intel Xeon).", "optB88-vdW single point on a slab, with a search for lower electronic states, 2 runs (60 to 65 atoms): 30 to 38 s each on 16 vCPUs (AMD EPYC, Intel Xeon).", "RPBE single point on a slab, with a search for lower electronic states, 2 runs (60 to 65 atoms): 33 to 86 s each on 16 vCPUs (Intel Xeon).", "rev-vdW-DF2 force constants of an adsorbate by finite differences in the DFT code (65 atoms): 271 s on 16 vCPUs (AMD EPYC)."]}